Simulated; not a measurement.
{"formula": "K3Na2LiTeO6", "space_group": "Cc", "property": "Raman spectrum", "method": {"name": "harmonic modes at Γ, from force constants, Born charges and Raman tensors by perturbation theory in r²SCAN, with Placzek's formula for a powder's areas at 532 nm and 300 K, off resonance", "program": "The DFT code, with our own scripts for the modes, their symmetries and their areas", "known_error": "In our tests on 40 insulators, half of 110 measured Raman lines were met within 1.4%, and nine in ten within 7%; the line of largest area was the one that is measured strongest in 8 of 10 crystals (whose spectra we took from memory), and no efficiency was set against a measured one."}, "notes": ["Strongest means of largest area. Widths aren't calculated, and a narrow line may stand taller.", "Only a few kinds of bond are examined in naming a mode's motion, so it may also stretch others.", "Stability away from Γ wasn't calculated.", "The values leave out spin–orbit coupling.", "The remaining notes are on the crystal's structure and ground state.", "The gap in r²SCAN is typically 20 to 30% too narrow, by our tests."], "values": {"lines_allowed_by_symmetry": 75, "strongest_line_cm-1": 644, "strongest_line_percent_of_area": 53, "strongest_line_efficiency_1e-9_per_cm_per_sr": 92, "total_efficiency_1e-9_per_cm_per_sr": 180, "lines": [{"frequency_cm-1": 38, "symmetry": "A′", "area_percent_of_strongest": null, "kinetic_energy_and_motion": "K 88%"}, {"frequency_cm-1": 56, "symmetry": "A′", "area_percent_of_strongest": 1, "kinetic_energy_and_motion": "K 87%"}, {"frequency_cm-1": 81, "symmetry": "A″", "area_percent_of_strongest": "<1", "kinetic_energy_and_motion": "K 77%"}, {"frequency_cm-1": 95, "symmetry": "A′", "area_percent_of_strongest": "<1", "kinetic_energy_and_motion": "K 49%, Te 27%, O 21%"}, {"frequency_cm-1": 100, "symmetry": "A″", "area_percent_of_strongest": "<1", "kinetic_energy_and_motion": "K 65%, Na 21%"}, {"frequency_cm-1": 104, "symmetry": "A″", "area_percent_of_strongest": "<1", "kinetic_energy_and_motion": "K 82%"}, {"frequency_cm-1": 106, "symmetry": "A′", "area_percent_of_strongest": 1, "kinetic_energy_and_motion": "K 71%"}, {"frequency_cm-1": 111, "symmetry": "A″", "area_percent_of_strongest": "<1", "kinetic_energy_and_motion": "K 94%"}, {"frequency_cm-1": 111, "symmetry": "A′", "area_percent_of_strongest": 1, "kinetic_energy_and_motion": "K 59%, Na 21%"}, {"frequency_cm-1": 121, "symmetry": "A′", "area_percent_of_strongest": "<1", "kinetic_energy_and_motion": "K 55%, Na 17%, Te 16%"}, {"frequency_cm-1": 122, "symmetry": "A″", "area_percent_of_strongest": "<1", "kinetic_energy_and_motion": "K 42%, Na 26%, Te 20%"}, {"frequency_cm-1": 123, "symmetry": "A′", "area_percent_of_strongest": "<1", "kinetic_energy_and_motion": "K 66%"}, {"frequency_cm-1": 131, "symmetry": "A″", "area_percent_of_strongest": "<1", "kinetic_energy_and_motion": "K 46%, Te 27%, O 15%"}, {"frequency_cm-1": 146, "symmetry": "A′", "area_percent_of_strongest": "<1", "kinetic_energy_and_motion": "Na 43%, K 43%"}, {"frequency_cm-1": 147, "symmetry": "A″", "area_percent_of_strongest": "<1", "kinetic_energy_and_motion": "K 51%, O 19%, Te 19%"}, {"frequency_cm-1": 152, "symmetry": "A′", "area_percent_of_strongest": 1, "kinetic_energy_and_motion": "K 49%, O 25%, Na 21%"}, {"frequency_cm-1": 155, "symmetry": "A″", "area_percent_of_strongest": "<1", "kinetic_energy_and_motion": "K 51%, Te 32%"}, {"frequency_cm-1": 162, "symmetry": "A″", "area_percent_of_strongest": "<1", "kinetic_energy_and_motion": "K 63%, O 20%"}, {"frequency_cm-1": 166, "symmetry": "A′", "area_percent_of_strongest": "<1", "kinetic_energy_and_motion": "K 65%, O 17%, Na 15%"}, {"frequency_cm-1": 167, "symmetry": "A″", "area_percent_of_strongest": "<1", "kinetic_energy_and_motion": "K 45%, O 25%, Na 24%"}, {"frequency_cm-1": 179, "symmetry": "A″", "area_percent_of_strongest": "<1", "kinetic_energy_and_motion": "K 64%, Na 15%"}, {"frequency_cm-1": 183, "symmetry": "A′", "area_percent_of_strongest": 2, "kinetic_energy_and_motion": "Na 59%, K 19%"}, {"frequency_cm-1": 185, "symmetry": "A″", "area_percent_of_strongest": "<1", "kinetic_energy_and_motion": "Na 51%, K 41%"}, {"frequency_cm-1": 193, "symmetry": "A″", "area_percent_of_strongest": "<1", "kinetic_energy_and_motion": "O 57%, Na 22%, K 16%"}, {"frequency_cm-1": 194, "symmetry": "A′", "area_percent_of_strongest": "<1", "kinetic_energy_and_motion": "K 65%, Na 17%"}, {"frequency_cm-1": 196, "symmetry": "A″", "area_percent_of_strongest": "<1", "kinetic_energy_and_motion": "Na 37%, K 31%, Te 20%"}, {"frequency_cm-1": 201, "symmetry": "A′", "area_percent_of_strongest": 1, "kinetic_energy_and_motion": "O 47%, Na 32%, K 17%"}, {"frequency_cm-1": 205, "symmetry": "A′", "area_percent_of_strongest": "<1", "kinetic_energy_and_motion": "K 55%, Na 37%"}, {"frequency_cm-1": 213, "symmetry": "A′", "area_percent_of_strongest": "<1", "kinetic_energy_and_motion": "O 58%, K 35%"}, {"frequency_cm-1": 222, "symmetry": "A″", "area_percent_of_strongest": "<1", "kinetic_energy_and_motion": "Na 60%, K 23%"}, {"frequency_cm-1": 223, "symmetry": "A″", "area_percent_of_strongest": "<1", "kinetic_energy_and_motion": "Na 47%, K 42%"}, {"frequency_cm-1": 231, "symmetry": "A″", "area_percent_of_strongest": "<1", "kinetic_energy_and_motion": "O 58%, Na 31%"}, {"frequency_cm-1": 245, "symmetry": "A″", "area_percent_of_strongest": "<1", "kinetic_energy_and_motion": "O 61%, Na 27%"}, {"frequency_cm-1": 246, "symmetry": "A′", "area_percent_of_strongest": "<1", "kinetic_energy_and_motion": "O 61%, Na 28%"}, {"frequency_cm-1": 255, "symmetry": "A′", "area_percent_of_strongest": "<1", "kinetic_energy_and_motion": "Na 75%"}, {"frequency_cm-1": 264, "symmetry": "A″", "area_percent_of_strongest": "<1", "kinetic_energy_and_motion": "Na 75%, O 16%"}, {"frequency_cm-1": 265, "symmetry": "A′", "area_percent_of_strongest": 1, "kinetic_energy_and_motion": "O 53%, Na 42%"}, {"frequency_cm-1": 268, "symmetry": "A″", "area_percent_of_strongest": "<1", "kinetic_energy_and_motion": "Na 55%, O 41%"}, {"frequency_cm-1": 289, "symmetry": "A′", "area_percent_of_strongest": "<1", "kinetic_energy_and_motion": "O 69%, Na 27%"}, {"frequency_cm-1": 297, "symmetry": "A′", "area_percent_of_strongest": "<1", "kinetic_energy_and_motion": "Na 68%, O 20%"}, {"frequency_cm-1": 297, "symmetry": "A″", "area_percent_of_strongest": "<1", "kinetic_energy_and_motion": "O 72%"}, {"frequency_cm-1": 298, "symmetry": "A′", "area_percent_of_strongest": "<1", "kinetic_energy_and_motion": "O 75%"}, {"frequency_cm-1": 330, "symmetry": "A″", "area_percent_of_strongest": "<1", "kinetic_energy_and_motion": "O 89%"}, {"frequency_cm-1": 344, "symmetry": "A′", "area_percent_of_strongest": "<1", "kinetic_energy_and_motion": "O 92%"}, {"frequency_cm-1": 357, "symmetry": "A″", "area_percent_of_strongest": "<1", "kinetic_energy_and_motion": "O 74%"}, {"frequency_cm-1": 361, "symmetry": "A′", "area_percent_of_strongest": "<1", "kinetic_energy_and_motion": "O 50%, Li 24%, Te 18%"}, {"frequency_cm-1": 364, "symmetry": "A″", "area_percent_of_strongest": "<1", "kinetic_energy_and_motion": "O 58%, Li 22%, Te 16%"}, {"frequency_cm-1": 387, "symmetry": "A′", "area_percent_of_strongest": "<1", "kinetic_energy_and_motion": "O 64%, Te 27%"}, {"frequency_cm-1": 390, "symmetry": "A″", "area_percent_of_strongest": 4, "kinetic_energy_and_motion": "O 91%"}, {"frequency_cm-1": 405, "symmetry": "A″", "area_percent_of_strongest": "<1", "kinetic_energy_and_motion": "O 57%, Li 41%"}, {"frequency_cm-1": 406, "symmetry": "A′", "area_percent_of_strongest": "<1", "kinetic_energy_and_motion": "O 65%, Li 29%"}, {"frequency_cm-1": 422, "symmetry": "A″", "area_percent_of_strongest": "<1", "kinetic_energy_and_motion": "O 93%"}, {"frequency_cm-1": 423, "symmetry": "A′", "area_percent_of_strongest": 2, "kinetic_energy_and_motion": "O 76%, Li 21%"}, {"frequency_cm-1": 431, "symmetry": "A″", "area_percent_of_strongest": "<1", "kinetic_energy_and_motion": "O 70%, Te 18%"}, {"frequency_cm-1": 435, "symmetry": "A′", "area_percent_of_strongest": "<1", "kinetic_energy_and_motion": "O 79%, Te 17%"}, {"frequency_cm-1": 436, "symmetry": "A′", "area_percent_of_strongest": 2, "kinetic_energy_and_motion": "O 95%"}, {"frequency_cm-1": 444, "symmetry": "A″", "area_percent_of_strongest": 6, "kinetic_energy_and_motion": "O 63%, Li 32%; stretches Li–O"}, {"frequency_cm-1": 461, "symmetry": "A″", "area_percent_of_strongest": "<1", "kinetic_energy_and_motion": "O 77%"}, {"frequency_cm-1": 466, "symmetry": "A′", "area_percent_of_strongest": 6, "kinetic_energy_and_motion": "O 68%, Li 27%"}, {"frequency_cm-1": 480, "symmetry": "A′", "area_percent_of_strongest": 2, "kinetic_energy_and_motion": "O 52%, Li 41%; stretches Li–O"}, {"frequency_cm-1": 499, "symmetry": "A″", "area_percent_of_strongest": "<1", "kinetic_energy_and_motion": "O 66%, Li 26%"}, {"frequency_cm-1": 521, "symmetry": "A″", "area_percent_of_strongest": 14, "kinetic_energy_and_motion": "O 90%; stretches Te–O"}, {"frequency_cm-1": 527, "symmetry": "A′", "area_percent_of_strongest": 2, "kinetic_energy_and_motion": "O 88%; stretches Te–O"}, {"frequency_cm-1": 543, "symmetry": "A″", "area_percent_of_strongest": 2, "kinetic_energy_and_motion": "O 80%; stretches Te–O"}, {"frequency_cm-1": 546, "symmetry": "A′", "area_percent_of_strongest": 7, "kinetic_energy_and_motion": "O 89%; stretches Te–O"}, {"frequency_cm-1": 566, "symmetry": "A′", "area_percent_of_strongest": 5, "kinetic_energy_and_motion": "O 90%; stretches Te–O"}, {"frequency_cm-1": 569, "symmetry": "A″", "area_percent_of_strongest": 4, "kinetic_energy_and_motion": "O 83%; stretches Te–O"}, {"frequency_cm-1": 572, "symmetry": "A′", "area_percent_of_strongest": 2, "kinetic_energy_and_motion": "O 91%; stretches Te–O"}, {"frequency_cm-1": 580, "symmetry": "A″", "area_percent_of_strongest": 3, "kinetic_energy_and_motion": "O 78%, Li 17%; stretches Te–O"}, {"frequency_cm-1": 583, "symmetry": "A′", "area_percent_of_strongest": 3, "kinetic_energy_and_motion": "O 89%; stretches Te–O"}, {"frequency_cm-1": 592, "symmetry": "A″", "area_percent_of_strongest": "<1", "kinetic_energy_and_motion": "O 58%, Li 40%; stretches Li–O and Te–O"}, {"frequency_cm-1": 603, "symmetry": "A″", "area_percent_of_strongest": "<1", "kinetic_energy_and_motion": "O 82%; stretches Te–O"}, {"frequency_cm-1": 611, "symmetry": "A′", "area_percent_of_strongest": "<1", "kinetic_energy_and_motion": "Li 84%; stretches Li–O"}, {"frequency_cm-1": 644, "symmetry": "A′", "area_percent_of_strongest": 100, "kinetic_energy_and_motion": "O 100%; stretches Te–O"}, {"frequency_cm-1": 660, "symmetry": "A″", "area_percent_of_strongest": 3, "kinetic_energy_and_motion": "O 74%, Li 25%; stretches Te–O and Li–O"}], "optical_modes_by_where_symmetry_allows_them": {"Raman and infrared": "37A′ + 38A″"}, "mean_electronic_permittivity": 2.79}, "structure": {"cell": {"a": 9.238, "b": 11.909, "c": 6.761, "beta": 93.7}, "sites": [["K", "4a", 0, 0.0167, 0], ["K", "4a", 0.1476, 0.4598, 0.5343], ["K", "4a", 0.3294, 0.0485, 0.3464], ["Na", "4a", 0.0476, 0.2709, 0.8826], ["Na", "4a", 0.2443, 0.2854, 0.1854], ["Li", "4a", 0.1368, 0.2196, 0.5323], ["Te", "4a", 0.3892, 0.2426, 0.781], ["O", "4a", 0.0025, 0.3799, 0.1805], ["O", "4a", 0.0637, 0.1627, 0.2823], ["O", "4a", 0.2136, 0.1473, 0.7699], ["O", "4a", 0.2771, 0.3673, 0.878], ["O", "4a", 0.3323, 0.2874, 0.507], ["O", "4a", 0.4469, 0.1996, 0.0552]], "relaxed_in": "r²SCAN", "starting_structure": "a measured one from the Crystallography Open Database"}, "ground_state": {"method": "r²SCAN", "program": "dft", "energy_above_hull_meV_per_atom": 0, "magnetic_order": "none"}, "notes_on_the_results": {"notes": ["Its lines under 50 cm⁻¹ aren't counted among the strongest, in the shares or in the efficiencies. They lie close to the laser's own line, and their areas go nearly as the inverse square of an unsure frequency. As calculated, and in percent of the strongest line above 50 cm⁻¹, the area is under 1 at 38 cm⁻¹.", "In the vibration at 644 cm⁻¹, with the largest move of an atom taken as 0.1 Å, the first-order changes of length include +0.03 to +0.10 Å for Te–O (1.94 to 1.98 Å long, and changing most at 1.94), −0.07 to 0.00 Å for Na–O (2.27 to 2.50 Å long, and changing most at 2.27) and −0.10 to 0.00 Å for K–O (2.57 to 3.04 Å long, and changing most at 2.57).", "For the three strongest lines above 50 cm⁻¹, the sites with at least 15% of the kinetic energy are: O1 (37%), O4 (22%) and O5 (17%) in the A′ line at 644 cm⁻¹; O3 (40%) and O4 (23%) in the A″ line at 521 cm⁻¹; O6 (35%), O2 (19%) and O5 (17%) in the A′ line at 546 cm⁻¹. An element's sites are numbered in the structure's order.", "Polar modes are given at their transverse frequencies, with only the Raman area that is scattered within about 15 cm⁻¹ of those. Their longitudinal and oblique waves scatter at other frequencies, up to 673 cm⁻¹, and are left out of the lines, the total and the shares."]}, "run_times": {"this_property": ["r²SCAN DFPT Γ-point phonons, permittivity and Born charges with their ground state (26 atoms, 24 k-points, further k-points of its own for the field's response): 70 s on 16 vCPUs (AMD EPYC).", "r²SCAN DFPT Raman tensors and χ⁽²⁾ with their ground state (26 atoms, 12 k-points, 4×4×4 k-mesh for the density and further k-points of its own for the field's response): 2.0 min on 16 vCPUs (Intel Xeon).", "Together these used 51 vCPU-minutes."]}}